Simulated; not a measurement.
{"formula": "Au2(SeO3)2(SeO4)", "space_group": "Cmc2_1", "property": "surface energy and band edges", "of": {"face": "(0 1 0)", "termination": "Au2Se2O4, with Se at 0.63 Å beneath it as cut"}, "method": {"name": "r²SCAN+rVV10 on a slab, with HSE06 for the band edges that are marked so", "program": "dft", "known_error": "In our tests on ten faces, ionisation energies were on average 0.4 eV off in HSE06 and 0.8 in r²SCAN, and up to 1.1 and 1.7 too low (MgO), and seven faces' affinities 0.3 and 0.4 eV off on average, and up to 0.9 and 1.2; the surface energy is untested."}, "notes": ["The band edges are the crystal's own, and leave out the face's states in the gap.", "Layers, chains or molecules can stay where the learned potential left them, with forces under the limit, so the outer atoms' moves are unsure.", "The cut breaks 5.8 Se–O (1.71 to 1.72 Å) and 2.9 Au–O (1.98 Å) bonds per nm², for the two new faces together.", "The slab is bare and stoichiometric. A learned potential (PET-OMat) chose its cut and starting positions, from which r²SCAN+rVV10 relaxed it, with its middle held. A reconstruction may have been missed.", "The values leave out spin–orbit coupling.", "The remaining notes are on the crystal's structure and ground state.", "In our tests on compounds of Rh, Ir, Pd, Pt or Au with oxygen or a halogen, the gap in r²SCAN+rVV10 was typically 30 to 50% narrower than HSE06's, which may itself be too wide."], "caution": "Some of these results are doubtful; see the notes after them.", "values": {"surface_energy_J_per_m2": 0.78, "ionisation_energy_eV": 7.51, "electron_affinity_eV": 6.11, "ionisation_energy_hse06_eV": 8.53, "electron_affinity_hse06_eV": 5.86, "filled_surface_states_above_valence_top_eV": 1.4, "tensile_surface_stress_averaged_over_directions_N_per_m": 0.4, "outer_atoms_move_out_from_slab_middle_A": {"Se": -0.18, "O": {"least": -0.76, "greatest": -0.51}, "Au": -0.58}}, "structure": {"cell": {"a": 16.738, "b": 6.293, "c": 8.269}, "sites": [["Au", "8b", 0.1597, 0.0324, 0], ["Se", "4a", 0, 0.1351, 0.6558], ["Se", "8b", 0.1605, 0.4587, 0.3785], ["O", "4a", 0, 0.2349, 0.476], ["O", "4a", 0, 0.2897, 0.8111], ["O", "8b", 0.0793, 0.0362, 0.1783], ["O", "8b", 0.1533, 0.3461, 0.0219], ["O", "8b", 0.1698, 0.2776, 0.535], ["O", "8b", 0.2402, 0.0287, 0.8212]], "relaxed_in": "r²SCAN+rVV10", "starting_structure": "a measured one from the Crystallography Open Database", "slab": {"atoms": 180, "thickness_A": 18.9, "surface_cell": {"a": 8.27, "b": 16.74, "gamma": 90.0}}}, "ground_state": {"method": "r²SCAN+rVV10", "program": "dft", "energy_above_hull_meV_per_atom": 8, "magnetic_order": "none"}, "notes_on_the_results": {"notes": ["Relaxing forms new O–O bonds of 1.39 Å.", "It moves O atoms by up to 2.0 Å, so the values are of a face that has rearranged, and may no longer end as it was cut.", "The face's states suggest that broken Se–O bonds are left dangling, and a face that rebonds can have a far lower energy and other band edges.", "HSE06 was run on a mesh that is coarse for a slab with no gap, so its band edges are less sure."]}, "run_times": {"this_property": ["The learned potential PET-OMat, first guess at the structure, which DFT may not use (30 atoms): 10 s on 4 vCPUs (Intel Xeon).", "The learned potential PET-OMat, screening and relaxations of candidate slabs, 4 runs: from 4.2 min (at most 128 atoms, 1 face) to 8.6 min (at most 128 atoms, 12 faces) on 16 vCPUs, summing to 27 min.", "r²SCAN+rVV10 single point, 9 runs: from 12 s (30 atoms, 48 k-points) to 7.5 min (180 atoms, 28 k-points, cell with vacuum) on 16 vCPUs (AMD EPYC), summing to 20 min.", "r²SCAN+rVV10 single point (30 atoms, 648 k-points): 69 s on 16 vCPUs (AMD EPYC).", "r²SCAN+rVV10 single point (30 atoms, 36 k-points): 53 s on 4 vCPUs (Intel Xeon Platinum 8259CL).", "r²SCAN+rVV10 relaxation in a fixed cell, 4 runs (cell with vacuum): from 46 s (60 atoms, 6 k-points, 8 steps) to 8.6 min (180 atoms, 15 k-points, 7 steps) on 16 vCPUs (AMD EPYC), summing to 14 min.", "r²SCAN+rVV10 single point with band energies, 2 runs: 13 s (30 atoms, 48 k-points, bands at 1 k-point) and 14 min (180 atoms, 28 k-points, bands at 14 k-points, cell with vacuum) on 16 vCPUs (AMD EPYC).", "r²SCAN+rVV10 single point with band energies (30 atoms, 36 k-points, bands at 1 k-point): 33 s on 4 vCPUs (AMD EPYC).", "HSE06 single point (30 atoms, 48 k-points): 59 s on 32 vCPUs (AMD EPYC).", "HSE06 single point (120 atoms, 6 k-points, cell with vacuum): 16 min on 16 vCPUs (AMD EPYC).", "Together these used 25 vCPU-hours.", "These runs were for 3 cuts of its faces together."]}}